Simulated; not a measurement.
{"formula": "Ca4CrN4", "space_group": "P-1", "property": "orbital make-up of the electronic states", "method": {"name": "r²SCAN, with Löwdin's projections of the states", "program": "our DFT code", "known_error": "In our tests on 61 crystals, our DFT code and VASP agreed within 0.05 eV on a centre and 1 point on a share nine times in ten, but another choice of orbitals often changes a share by 10 to 60% of itself, and typically moves a centre by 0.1 eV, or by 0.3 for an early metal's d and 0.7 for a metal's p."}, "notes": ["Our DFT code projects the states on free atoms' orbitals, made orthogonal by Löwdin's method, and our own script averages over energy, so counts and shares are approximate.", "A shell's centre is the mean energy of the middle 80% of its filled states, over all its element's atoms, and its marks are the means around their 10% and 90% points. Its count includes its share of the bonds, so a formally empty shell has one too.", "What a shell has below the lowest energy that is counted, as in the 2s bands of N, O and F, is left out, so its count can be short.", "Energies are from the valence-band top, and states are counted down to −12 eV. A shell may have gaps between its marks, so its centre is a mean and needn't be a level. Weight in a distant band can pull a mark far out, and the centre too.", "The shares of the highest filled and the lowest empty state are means over any states that are degenerate with them. Those within 0.3 eV can differ, since a flatter band nearby can outweigh that state.", "The rest of the states lies in shells that aren't named, such as most elements' outer s, or in no orbital, as between the atoms. At the lowest empty state it is so large that the named shells are a poor description. Most metals' empty p shells aren't projected on, so their neighbours' counts and shares take in part of that weight.", "The empty d shell of Ca is projected on for the shares, and not for the counts.", "The d shell of Ca is wide enough to take in part of the neighbours' states, so its weight in the filled states can be too high.", "The remaining notes are on the crystal's structure and ground state.", "r²SCAN can choose the wrong magnetic order, or give one to a crystal that really has none."], "caution": "The crystal's structure or ground state is in some doubt; see the notes after the results.", "values": {"filled_shells": {"Cr 3d": {"electrons_per_atom": 4.3, "centre_eV": -3.33, "lower_mark_eV": -4.6, "upper_mark_eV": -0.2}, "N 2p": {"electrons_per_atom": 4.6, "centre_eV": -3.24, "lower_mark_eV": -4.4, "upper_mark_eV": -1.9}}, "shares_within_0.3_eV_of_the_valence_band_top_percent": {"Cr 3d": 48, "N 2p": 32, "Ca 3d": 14, "the rest": 6}, "shares_within_0.3_eV_of_the_conduction_band_bottom_percent": {"Ca 3d": 41, "Cr 3d": 20, "N 2p": 10, "the rest": 29}, "shares_of_the_highest_filled_state_percent": {"Cr 3d": 41, "N 2p": 32, "Ca 3d": 22, "the rest": 5}, "shares_of_the_lowest_empty_state_percent": {"Ca 3d": 32, "Cr 3d": 5, "N 2p": 5, "the rest": 58}}, "structure": {"cell": {"a": 5.882, "b": 5.997, "c": 8.735, "alpha": 71.63, "beta": 79.55, "gamma": 68.26}, "sites": [["Ca", "2i", 0.2174, 0.4334, 0.3319], ["Ca", "2i", 0.2282, 0.9568, 0.1125], ["Ca", "2i", 0.2685, 0.7807, 0.5229], ["Ca", "2i", 0.2708, 0.5116, 0.9304], ["Cr", "2i", 0.282, 0.1516, 0.7461], ["N", "2i", 0.0293, 0.2936, 0.8896], ["N", "2i", 0.0999, 0.1719, 0.5854], ["N", "2i", 0.4796, 0.8369, 0.853], ["N", "2i", 0.4713, 0.3643, 0.6952]], "relaxed_in": "r²SCAN", "starting_structure": "a calculated one from the Materials Project"}, "ground_state": {"method": "r²SCAN", "program": "our DFT code", "energy_above_hull_meV_per_atom": 45, "magnetic_order": "antiferromagnetic"}, "notes_on_the_results": {"notes": ["The remaining notes are on the crystal's structure and ground state.", "Without a U, the gap in r²SCAN of a compound with moments on an open d shell can be several times too narrow."]}, "run_times": {"this_property": ["Our DFT code, r²SCAN single point with density of states, 2 runs (36 atoms, 108 k-points, 400-point k-mesh for the density of states, spin-polarised): 8.3 to 8.4 min each on 16 vCPUs (AMD EPYC).", "Of these, the runs added for the analysis of the shells (methods run: r²SCAN) used 2.2 vCPU-hours.", "Of these, the runs added for the analysis of the band edges (methods run: r²SCAN) used 2.2 vCPU-hours.", "A calculation may also rest on runs that weren't added for it."]}}